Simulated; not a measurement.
{"formula": "Zn2NiIrO6", "space_group": "P2_1/c", "property": "Mössbauer parameters", "of": {"nucleus": "193Ir"}, "method": {"name": "r²SCAN", "program": "dft", "known_error": "These runs use the DFT code's usual PAW data, as the ground state did."}, "notes": ["The hyperfine field rests on the calculated magnetic order, leaves out its orbital and dipolar parts, which can be as large, and isn't given as a value. It has hardly been tested at this nucleus, and may be several times off.", "Spin–orbit coupling is left out, which can move the gradients at and beside Ir. In our tests it moved some heavy elements' by next to nothing, and Bi's in Bi₂Se₃ by over half.", "The gradients are those of the magnetic state, whose order, uneven filling of the orbitals or slight distortion can give a site a gradient or an asymmetry that the structure's symmetry forbids.", "The gradient at Ir depends on how its open d shell is filled, which spin–orbit coupling, left out here, can change. In our tests on four salts of Fe with nearly degenerate d orbitals, the splittings were mostly 1.6 to 3 times too large.", "The remaining notes are on the crystal's structure and ground state.", "The ground state's band edges weren't searched for again with spin–orbit coupling, so its gap with that may be too wide. The ground state's two gaps alone don't show whether spin–orbit coupling has inverted the bands.", "With spin–orbit coupling a gap in r²SCAN+U is usually too narrow, unless the bands are inverted, so it needn't be nearer the real one than the gap without.", "The magnetic orders were compared without spin–orbit coupling, which is strong on Ir, and can change which is lowest.", "r²SCAN+U can choose the wrong magnetic order, or give one to a crystal that really has none."], "caution": "The crystal's structure or ground state is in some doubt; see the notes after the results.", "structure": {"cell": {"a": 5.161, "b": 5.151, "c": 9.124, "beta": 123.65}, "sites": [["Zn", "4e", 0.2296, 0.0335, 0.7422], ["Ni", "2a", 0, 0, 0], ["Ir", "2d", 0.5, 0, 0.5], ["O", "4e", 0.1426, 0.0894, 0.2603], ["O", "4e", 0.2351, 0.6685, 0.0574], ["O", "4e", 0.418, 0.1839, 0.076]], "relaxed_in": "r²SCAN+U (U = 2.4 eV on Ni)", "starting_structure": "a calculated one from the Materials Project"}, "values": {"sites": {"Ir": {"isomer_shift_mm_per_s": 0.51, "quadrupole_splitting_mm_per_s": 2.25, "Vzz_1e21_V_per_m2": 14.3, "asymmetry": 0.35, "Vzz_axis": "towards a neighbouring O", "contact_hyperfine_field_T": null}}}, "ground_state": {"method": "r²SCAN+U", "program": "dft", "energy_above_hull_meV_per_atom": 74, "magnetic_order": "antiferromagnetic"}, "notes_on_the_results": {"notes": ["The parameters are for atoms at rest. Velocities are for the γ ray of 73 keV. They are calculated without the U, on the structure and in the magnetic order that r²SCAN+U gave. The splitting has the sign of eQVzz, for the ground level's tabulated quadrupole moment Q of +751 mb (Stone, IAEA, INDC(NDS)-0833, 2021).", "At Ir the calculation gives a contact hyperfine field of size 69.8 T.", "By Löwdin's projections in the DFT code, Ir's d orbitals hold 6.63 electrons, and dxy + dx²−y² − (dxz + dyz)/2 − dz² is −0.06, with z along the axis of Vzz. These counts move charge from anions to cations, so they compare only between sites with like neighbours, and to about 0.03 electron. A positive imbalance makes Vzz more positive, but uneven p orbitals, which aren't counted, often outweigh it.", "The isomer shift is against Ir metal, from the density at the nucleus by a straight line that is fitted to the measured shifts of 7 sites. So few sites make the known error itself unsure, and five of them are complex ions, which we calculated in salts of our own choice.", "The remaining notes are on the crystal's structure and ground state.", "The electrons with a U may settle in several states, and this is the lowest that a search found in this cell.", "The crystal has moments on Ir, which has no U, and in our tests on such compounds the gap in r²SCAN+U was typically a third of HSE06's."]}, "run_times": {"this_property": ["r²SCAN single point with electric field gradients (40 atoms, 100 k-points, spin-polarised): 2.6 min on 16 vCPUs (Intel Xeon).", "r²SCAN single point, 3 runs (40 atoms, spin-polarised): from 1.9 min (32 k-points) to 3.7 min (100 k-points) on 16 vCPUs (AMD EPYC), summing to 8.6 min.", "Together these used 3.0 vCPU-hours."]}}